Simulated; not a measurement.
{"formula": "NaBO2", "space_group": "R-3c", "property": "relaxed structure and ground state", "method": {"name": "r²SCANh", "program": "dft", "in_general": "The crystal is relaxed with density functional theory in a plane-wave PAW code, using r²SCANh, a hybrid of r²SCAN with a tenth of exact exchange, with spin. DFT starts from a learned potential's guess (PET-MAD or PET-OMat) where that lies near the starting structure, and from the starting structure too where the guess goes far. A few collinear magnetic orders are tried wherever a moment survives, and the relaxation keeps the starting symmetry unless such an order lowers it. All this is at 0 K, for perfectly ordered crystals, without zero-point energy, spin–orbit coupling, a Hubbard U or long-range dispersion forces. Here r²SCAN relaxes each crystal first and searches its magnetic orders. r²SCANh then relaxes it again on a coarser k-mesh, and its energy is corrected to the usual mesh by the change that r²SCAN shows between the two. That leaves an error of about 2 meV per atom in an insulator, and up to 20 in a metal. Where both functionals give a crystal no moments and a gap of over 0.15 eV, and r²SCAN shows that the coarser mesh displaces its structure, that is corrected in the same way."}, "structure": {"cell": {"a": 11.833, "c": 6.34}, "sites": [["Na", "18e", 0.4373, 0, 0.25], ["B", "18e", 0.1213, 0, 0.25], ["O", "18e", 0.2315, 0, 0.25], ["O", "18e", 0.8835, 0, 0.25]], "relaxed_in": "r²SCANh", "starting_structure": "a calculated one from the Materials Project", "before_relaxation": {"space_group": "R-3c", "cell": {"a": 11.839, "c": 6.311}, "sites": [["Na", "18e", 0.4368, 0, 0.25], ["B", "18e", 0.1218, 0, 0.25], ["O", "18e", 0.2323, 0, 0.25], ["O", "18e", 0.8832, 0, 0.25]]}}, "values": {"volume_Å3_per_atom": 10.68, "density_g_per_cm3": 2.56, "formation_energy_eV_per_atom": -2.449, "band_gap_eV": 5.81, "least_direct_gap_eV": 5.81, "magnetic_order": "none"}, "notes_on_the_results": {"notes": ["Relaxed NaBO₂: space group R-3c, 24 atoms in the primitive cell, 10.68 Å³ per atom, 2.56 g/cm³", "Neighbours: Na has 7 O (3 at 2.44, 2 at 2.46 and 2 at 2.58 Å). B has 3 O (1 at 1.30 and 2 at 1.41 Å). O1 has 1 B at 1.30 Å and 5 Na (3 at 2.44 and 2 at 2.58 Å). O2 has 2 B at 1.41 Å (124° apart) and 2 Na at 2.46 Å. The shortest Na–B distance is 2.82 Å and Na–Na 3.00 Å.", "Formation energy: −2.449 eV per atom, from bcc Na (space group Im-3m), α-rhombohedral B (space group R-3m) and O₂ molecules.", "Magnetism: no moments.", "r²SCAN had relaxed the crystal to 10.74 Å³ per atom.", "Band gap (r²SCANh): 5.81 eV, direct, at Γ. On this structure r²SCAN's gap is 4.94 eV, and direct."]}, "run_times": {"this_calculation": ["The learned potential PET-MAD, first guess at the structure, which DFT may not use (24 atoms): 12 s on 4 vCPUs (Intel Xeon).", "r²SCAN single point, 4 runs (24 atoms): from 4 s (3×3×3 k-mesh) to 33 s (175 k-points) on 4 vCPUs, summing to 62 s.", "r²SCAN relaxation (24 atoms, 54 k-points, 5 steps): 8 s on 4 vCPUs (AMD EPYC 9R45).", "r²SCANh relaxation (24 atoms, 3×3×3 k-mesh, 6 steps): 22 s on 16 vCPUs (AMD EPYC).", "r²SCAN single point with band energies (24 atoms, 54 k-points, bands at 48 k-points): 5 s on 16 vCPUs (AMD EPYC).", "r²SCAN single point with band energies (24 atoms, 54 k-points, bands at 3 k-points): 7 s on 4 vCPUs (AMD EPYC).", "r²SCANh single point (24 atoms, 3×3×3 k-mesh): 8 s on 16 vCPUs (AMD EPYC).", "Together these used 15 vCPU-minutes."]}}